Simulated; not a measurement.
{"formula": "KAgZnSe2", "space_group": "Cmme", "property": "refractive index and optical absorption", "method": {"name": "r²SCAN+rVV10 by independent particles, moved to HSE06's gap, without excitons, local fields, phonons or spin–orbit coupling", "program": "dft", "known_error": "In our tests on 54 crystals with direct gaps over 1.2 eV, it missed the refractive index measured below the gap by 3% on average, while Abbe numbers were about a quarter too high, and absorption near the edge was often only half the measured."}, "notes": ["The onsets share the error of HSE06's gap. In our tests on 80 compounds of Cu or Ag, HSE06 missed the measured gap by 0.35 eV on average, and was usually too narrow.", "The remaining notes are on the crystal's structure and ground state.", "r²SCAN+rVV10 puts Cu's and Ag's filled d levels too high, so such a compound's gap is typically 0.6 to 1.1 eV too narrow, and can close."], "structure": {"cell": {"a": 5.838, "b": 13.692, "c": 6.526}, "sites": [["K", "4g", 0, 0.25, 0.2593], ["Ag", "4c", 0, 0, 0], ["Zn", "4b", 0.25, 0, 0.5], ["Se", "8m", 0, 0.1122, 0.7017]], "relaxed_in": "r²SCAN+rVV10", "starting_structure": "a calculated one from the Alexandria database"}, "values": {"refractive_index_at_long_wavelengths": 2.33, "electronic_permittivity": 5.45, "refractive_index_at_589_nm": 2.49, "refractive_index_at_589_nm_by_polarisation": {"along a": 2.53, "along b": 2.43, "along c": 2.53}, "birefringence_at_long_wavelengths": 0.082, "birefringence_at_589_nm": 0.1, "abbe_number": null, "onset_of_direct_absorption_at_1_per_μm_eV": 3.0, "onset_above_band_gap_eV": 0.74, "onset_of_direct_absorption_at_10_per_μm_eV": 3.39, "direct_absorption_at_589_nm_per_μm": 0, "efficiency_of_an_ideal_solar_cell_0.5_μm_thick_by_direct_absorption_percent": 4.2}, "ground_state": {"method": "r²SCAN+rVV10", "program": "dft", "energy_above_hull_meV_per_atom": 43, "magnetic_order": "none"}, "notes_on_the_results": {"notes": ["Every transition is moved up by 0.51 eV, which makes the least direct gap 2.25 eV, as in HSE06. That is also its band gap.", "The transition across r²SCAN+rVV10's least direct gap, at Γ, is forbidden or nearly so: its Kane energy 2|p|²/m is under 0.01 eV. The first transition at that point whose mean Kane energy is 1 eV or more lies 0.90 eV higher.", "Direct absorption that is under 1 per μm, but can still matter in a thick piece, begins at the least direct gap of 2.25 eV.", "Some polarisation reaches 1 per μm at 2.97 eV, and at 3.17 eV all of them do, a spread of 0.20 eV. By axis, it is first reached at 3.17 eV along a, 3.06 eV along b and 2.97 eV along c.", "Up to 9 eV, the mean ε₂, smoothed by 0.1 eV, has peaks of 8.6 at 4.7 eV and 7.9 at 6.1 eV.", "The mean index rises by 0.1470 from 656 to 486 nm, for an Abbe number of 10.2, which doesn't count, since the crystal absorbs at or near those wavelengths.", "Sunlight (AM1.5G) offers 9.7 mA/cm² above the band gap of 2.25 eV, of which a film 500 nm thick on a mirror, with no reflection at its front, absorbs 2.4. With only the radiative loss of a perfect absorber with that gap, a film's efficiency would be 4.2%."]}, "run_times": {"this_property": ["HSE06 single point with band energies (10 atoms, 36 k-points, bands at 3 k-points): 22 s on 16 vCPUs (Intel Xeon).", "r²SCAN+rVV10 single point with independent-particle optics (10 atoms, 72 k-points, 120 bands, k·p interpolation between the k-points): 95 s on 4 vCPUs (Intel Xeon).", "r²SCAN+rVV10 single point with independent-particle optics (10 atoms, 72 k-points, 1 k-point for the optics, 19 empty bands): 26 s on 4 vCPUs (Intel Xeon).", "Together these used 14 vCPU-minutes."]}}